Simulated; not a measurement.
{"material": "amorphous Be₀.₉Ga₀.₁O₁.₀₅ on GaN", "family": "amorphous insulators on GaN and silicon carbide", "design": {"channel": "GaN", "host": "Be", "guest": "Ga", "share": 0.1, "nitrogen": 0}, "what": "one cell of amorphous Be₀.₉Ga₀.₁O₁.₀₅", "formula": "Be68Ga8O80", "method": "Quenched from the melt with the learned potential PET-MAD, which also gave the vibrations, and relaxed with its cell in r²SCAN (our DFT code). The gap with vibrations is from one snapshot, so its difference from the gap at rest is noisy. A gap is at Γ. It passes over one filled level for every 20 anions, and up to as many empty ones that are spread over fewer than ten atoms. The optical permittivity is from r²SCAN in VASP.", "check_against_measurements": {"summary": "Barriers for holes were compared with 18 photoemission values from three groups, mostly of simple oxides on GaN. A change of insulator within one group's values was 0.63 eV off, against 1.03 eV for predicting no change, but among the metal oxides alone it was hardly better than predicting no change. Barriers for electrons failed the same check (1.6 eV off, no better than no change), and oxynitrides, the interface's own dipole and the other properties are unchecked.", "properties": {"barrier for holes": {"bar": "missed, with an error in a change of 0.63 eV, where 0.5 was allowed and predicting no change gives 1.03", "least_change_taken_as_resolved": "0.65 eV"}}, "failed": {"barrier for electrons": "an error in a change of 1.63 eV, against a bar of 0.50 and 1.60 for predicting no change"}}, "known_limit": "Against 12 measured cases on GaN and SiC, ten of this method's conduction edges were within about 0.8 eV, as often high as low. MgO's was about 3 eV too low, and that of an oxide of Al and Ti 1.5 eV too high. So a change in the barrier for electrons between insulators was no better than predicting none.", "caveats": ["By our own rule, a cell is partly crystallised if its cations' strongest Bragg peak is over half a perfect crystal's. Glassy ones have 0.15 to 0.4 of it, and some lie between.", "The hybrid's gaps of these glasses can miss those of real films by about 2 eV either way. Silica's is 9.9 eV against a measured 8.9 (Afanas'ev and Stesmans, 2000), and MgO's barriers on GaN are 2.3 eV for holes and 0.1 for electrons, against a measured 1.2 and 2.8 (Supardan and colleagues, 2019)."], "quench_ps": 15.3, "partly_crystallised": false, "density_g_cm3": 2.747, "optical_permittivity_zz": 2.733, "gap_ev": {"r2scan": 4.678, "hse06": 5.873, "dielectric_dependent_pbe0": 7.8, "dielectric_dependent_pbe0_with_vibrations": 7.454}, "cations": {"Be": {"anions_around": 3.426, "median_bond_angstrom": 1.587}, "Ga": {"anions_around": 4.0, "median_bond_angstrom": 1.837}}, "largest_force_left_ev_angstrom": 0.033, "structure_from_learned_potential": {"lattice_angstrom": [[11.453, 0.0, 0.0], [0.0, 11.453, 0.0], [0.0, 0.0, 11.453]], "sites_fractional": [["O", 0.7381, 0.7887, 0.8662], ["O", 0.6457, 0.3034, 0.4678], ["O", 0.1674, 0.0832, 0.5786], ["Be", 0.5432, 0.6386, 0.0458], ["Be", 0.1754, 0.4045, 0.9047], ["O", 0.9275, 0.5072, 0.4337], ["O", 0.9452, 0.42, 0.0963], ["Be", 0.922, 0.4185, 0.5467], ["Be", 0.0759, 0.381, 0.1234], ["Be", 0.4568, 0.8293, 0.7813], ["O", 0.8438, 0.5754, 0.8841], ["O", 0.7985, 0.6548, 0.6025], ["Be", 0.245, 0.7536, 0.7101], ["O", 0.1628, 0.3163, 0.0265], ["Be", 0.9081, 0.7348, 0.6111], ["Be", 0.9003, 0.3162, 0.1729], ["Be", 0.1328, 0.0188, 0.8717], ["Be", 0.6121, 0.876, 0.6281], ["O", 0.5442, 0.0995, 0.4211], ["Be", 0.839, 0.9416, 0.6071], ["O", 0.4496, 0.6542, 0.4092], ["O", 0.7099, 0.8256, 0.2619], ["Be", 0.2795, 0.7055, 0.1707], ["Be", 0.0598, 0.9992, 0.1294], ["Be", 0.7121, 0.5277, 0.894], ["O", 0.218, 0.7009, 0.0502], ["Be", 0.0402, 0.0844, 0.6491], ["O", 0.0778, 0.9816, 0.7507], ["Be", 0.6481, 0.1828, 0.3804], ["Be", 0.2268, 0.8469, 0.327], ["Be", 0.3096, 0.6423, 0.4175], ["O", 0.559, 0.144, 0.7504], ["Be", 0.5227, 0.2756, 0.7618], ["Be", 0.4934, 0.8405, 0.9844], ["Be", 0.179, 0.8347, 0.0179], ["O", 0.744, 0.0075, 0.1372], ["Be", 0.6998, 0.2862, 0.194], ["O", 0.4676, 0.708, 0.9654], ["O", 0.1972, 0.3178, 0.5617], ["O", 0.6308, 0.3925, 0.1187], ["O", 0.7972, 0.1305, 0.3612], ["Ga", 0.7981, 0.4947, 0.3438], ["O", 0.8611, 0.7149, 0.3649], ["Be", 0.9781, 0.802, 0.009], ["Be", 0.4538, 0.5784, 0.2949], ["Be", 0.515, 0.9765, 0.4558], ["O", 0.169, 0.0991, 0.1264], ["Be", 0.7007, 0.6486, 0.5059], ["Be", 0.7893, 0.6925, 0.9547], ["Be", 0.2729, 0.3958, 0.0751], ["Be", 0.5897, 0.4206, 0.4178], ["Be", 0.8349, 0.0917, 0.2087], ["Be", 0.6596, 0.7183, 0.7811], ["O", 0.6696, 0.6033, 0.0051], ["Be", 0.2306, 0.4983, 0.253], ["Be", 0.7707, 0.553, 0.6831], ["Be", 0.6328, 0.329, 0.9964], ["O", 0.1665, 0.4878, 0.1392], ["Ga", 0.4409, 0.0659, 0.6765], ["Be", 0.9431, 0.6405, 0.4389], ["O", 0.4481, 0.5276, 0.8109], ["Be", 0.3112, 0.0909, 0.1077], ["Ga", 0.9424, 0.4691, 0.948], ["O", 0.5679, 0.7853, 0.7175], ["O", 0.0285, 0.4505, 0.6285], ["Be", 0.2479, 0.1971, 0.5768], ["Be", 0.1874, 0.5704, 0.0238], ["O", 0.0873, 0.542, 0.9257], ["O", 0.4866, 0.4394, 0.3263], ["O", 0.3549, 0.1143, 0.9817], ["O", 0.2944, 0.8363, 0.2088], ["O", 0.1342, 0.1631, 0.3604], ["Be", 0.838, 0.2584, 0.3908], ["O", 0.3785, 0.3701, 0.1558], ["Be", 0.2336, 0.4155, 0.4803], ["O", 0.5036, 0.949, 0.5857], ["Be", 0.5233, 0.7617, 0.4205], ["Be", 0.5023, 0.4299, 0.179], ["O", 0.2167, 0.8524, 0.6241], ["O", 0.2209, 0.9331, 0.9364], ["O", 0.9341, 0.3272, 0.8702], ["O", 0.0224, 0.7774, 0.8796], ["Be", 0.0083, 0.8642, 0.7691], ["Be", 0.6922, 0.0952, 0.7431], ["O", 0.2447, 0.5458, 0.5065], ["Be", 0.7413, 0.9175, 0.8187], ["O", 0.8062, 0.2147, 0.1215], ["Be", 0.3891, 0.4283, 0.8756], ["Be", 0.6665, 0.9047, 0.1654], ["O", 0.0414, 0.2905, 0.226], ["O", 0.3099, 0.0274, 0.7564], ["O", 0.3558, 0.7423, 0.7762], ["Be", 0.682, 0.3271, 0.6016], ["O", 0.7629, 0.2095, 0.6812], ["O", 0.6993, 0.389, 0.8959], ["Be", 0.7538, 0.8202, 0.3973], ["O", 0.227, 0.7459, 0.4125], ["O", 0.0867, 0.1377, 0.9092], ["O", 0.0619, 0.8759, 0.0818], ["Be", 0.1333, 0.2914, 0.3309], ["O", 0.6067, 0.2113, 0.2525], ["O", 0.442, 0.3056, 0.8676], ["O", 0.381, 0.1761, 0.5749], ["Ga", 0.8179, 0.7196, 0.2089], ["O", 0.4606, 0.92, 0.8835], ["O", 0.5892, 0.2013, 0.9958], ["O", 0.1518, 0.3379, 0.7956], ["O", 0.8686, 0.742, 0.059], ["Ga", 0.8035, 0.3286, 0.7834], ["O", 0.5754, 0.3718, 0.6833], ["O", 0.0158, 0.6942, 0.537], ["Be", 0.8963, 0.1992, 0.6074], ["O", 0.3942, 0.233, 0.3498], ["Be", 0.6656, 0.5298, 0.1272], ["O", 0.2303, 0.392, 0.3413], ["O", 0.7958, 0.4259, 0.6479], ["Be", 0.1534, 0.062, 0.4414], ["Be", 0.411, 0.6505, 0.8543], ["Be", 0.4819, 0.1586, 0.2732], ["O", 0.2904, 0.4716, 0.9579], ["O", 0.8075, 0.9189, 0.4707], ["O", 0.1645, 0.938, 0.4026], ["O", 0.7158, 0.9594, 0.6846], ["O", 0.6444, 0.7684, 0.4828], ["Be", 0.1822, 0.8377, 0.4979], ["O", 0.6723, 0.5294, 0.4424], ["O", 0.7659, 0.568, 0.2071], ["Ga", 0.4359, 0.912, 0.22], ["O", 0.525, 0.5754, 0.1641], ["O", 0.3116, 0.6026, 0.2599], ["O", 0.6621, 0.5783, 0.7663], ["Be", 0.0472, 0.2449, 0.8244], ["O", 0.5452, 0.8732, 0.1069], ["O", 0.8074, 0.3434, 0.2846], ["O", 0.406, 0.066, 0.2012], ["O", 0.9002, 0.289, 0.5017], ["Be", 0.0809, 0.6576, 0.8468], ["Be", 0.1037, 0.3388, 0.6662], ["O", 0.9117, 0.8467, 0.6803], ["O", 0.4853, 0.8818, 0.3677], ["O", 0.917, 0.0636, 0.5719], ["Be", 0.0737, 0.1495, 0.2359], ["Be", 0.3399, 0.9954, 0.8938], ["O", 0.0109, 0.2146, 0.6904], ["Be", 0.5563, 0.4915, 0.7433], ["Be", 0.1516, 0.1823, 0.0138], ["Be", 0.4447, 0.1861, 0.4599], ["O", 0.1517, 0.6573, 0.734], ["Be", 0.4577, 0.1959, 0.9504], ["Be", 0.8505, 0.0404, 0.45], ["O", 0.9701, 0.0633, 0.2049], ["Be", 0.2066, 0.9787, 0.6753], ["Be", 0.3729, 0.35, 0.2961], ["Ga", 0.1151, 0.5806, 0.5984], ["Ga", 0.7176, 0.1072, 0.0169], ["O", 0.7477, 0.0452, 0.8727]]}, "structure_after_r2scan": {"lattice_angstrom": [[11.312, -0.032, 0.132], [-0.032, 11.507, 0.042], [0.132, 0.042, 11.381]], "sites_fractional": [["O", 0.7386, 0.788, 0.8634], ["O", 0.6629, 0.3047, 0.4619], ["O", 0.1655, 0.0792, 0.5795], ["Be", 0.5425, 0.6373, 0.0425], ["Be", 0.1762, 0.4083, 0.9066], ["O", 0.9365, 0.5105, 0.4277], ["O", 0.9461, 0.4192, 0.1014], ["Be", 0.9262, 0.419, 0.5418], ["Be", 0.0771, 0.3806, 0.1284], ["Be", 0.4545, 0.8309, 0.7781], ["O", 0.8484, 0.5749, 0.8799], ["O", 0.8089, 0.6541, 0.5962], ["Be", 0.2376, 0.7513, 0.713], ["O", 0.1646, 0.3182, 0.0294], ["Be", 0.9148, 0.739, 0.6055], ["Be", 0.9001, 0.3141, 0.1775], ["Be", 0.1311, 0.0224, 0.8769], ["Be", 0.6127, 0.872, 0.6267], ["O", 0.5505, 0.0989, 0.4362], ["Be", 0.842, 0.9437, 0.604], ["O", 0.4577, 0.6556, 0.4057], ["O", 0.7103, 0.8255, 0.2618], ["Be", 0.275, 0.7089, 0.1795], ["Be", 0.057, 0.9978, 0.1328], ["Be", 0.7142, 0.5274, 0.8886], ["O", 0.2163, 0.7037, 0.058], ["Be", 0.0383, 0.0872, 0.6544], ["O", 0.0715, 0.9894, 0.7585], ["Be", 0.6483, 0.1736, 0.3757], ["Be", 0.2218, 0.8479, 0.3435], ["Be", 0.3159, 0.644, 0.4206], ["O", 0.557, 0.1455, 0.7496], ["Be", 0.5212, 0.2775, 0.755], ["Be", 0.4941, 0.8389, 0.9821], ["Be", 0.1778, 0.8359, 0.0223], ["O", 0.74, 0.0095, 0.1379], ["Be", 0.6996, 0.287, 0.1931], ["O", 0.4689, 0.7067, 0.9607], ["O", 0.1988, 0.3144, 0.5616], ["O", 0.6327, 0.3927, 0.1176], ["O", 0.7917, 0.1334, 0.3622], ["Ga", 0.8054, 0.4976, 0.3388], ["O", 0.8659, 0.7162, 0.3617], ["Be", 0.9778, 0.8034, 0.0038], ["Be", 0.457, 0.5782, 0.2948], ["Be", 0.517, 0.9752, 0.4604], ["O", 0.1673, 0.0984, 0.1274], ["Be", 0.7058, 0.6502, 0.5035], ["Be", 0.7911, 0.6919, 0.9504], ["Be", 0.2757, 0.3971, 0.0763], ["Be", 0.5958, 0.4219, 0.4175], ["Be", 0.831, 0.0934, 0.2107], ["Be", 0.6589, 0.7165, 0.7817], ["O", 0.6702, 0.6015, 0.0009], ["Be", 0.2298, 0.498, 0.2587], ["Be", 0.7771, 0.5535, 0.6793], ["Be", 0.6325, 0.3304, 0.9944], ["O", 0.1674, 0.4882, 0.1445], ["Ga", 0.4409, 0.0651, 0.6757], ["Be", 0.9498, 0.6435, 0.4343], ["O", 0.4468, 0.5306, 0.8021], ["Be", 0.309, 0.0878, 0.1024], ["Ga", 0.9409, 0.4679, 0.9522], ["O", 0.5676, 0.7812, 0.7178], ["O", 0.0303, 0.4504, 0.6252], ["Be", 0.2459, 0.1926, 0.5745], ["Be", 0.1868, 0.5734, 0.0296], ["O", 0.0878, 0.5433, 0.9322], ["O", 0.4886, 0.4377, 0.329], ["O", 0.3555, 0.115, 0.9765], ["O", 0.2877, 0.8388, 0.2199], ["O", 0.1323, 0.1551, 0.3635], ["Be", 0.8126, 0.2681, 0.4024], ["O", 0.3809, 0.3679, 0.1567], ["Be", 0.2371, 0.4125, 0.4808], ["O", 0.4991, 0.9421, 0.5898], ["Be", 0.5286, 0.7646, 0.4186], ["Be", 0.5042, 0.4294, 0.1794], ["O", 0.1895, 0.8477, 0.6353], ["O", 0.2201, 0.9359, 0.9415], ["O", 0.9332, 0.3269, 0.8747], ["O", 0.026, 0.7767, 0.8751], ["Be", 0.0154, 0.8646, 0.7633], ["Be", 0.6919, 0.096, 0.7428], ["O", 0.2524, 0.5418, 0.5053], ["Be", 0.7397, 0.9174, 0.8171], ["O", 0.8071, 0.2152, 0.1218], ["Be", 0.3898, 0.4312, 0.8713], ["Be", 0.6652, 0.9032, 0.1649], ["O", 0.0414, 0.2875, 0.2307], ["O", 0.3068, 0.022, 0.7551], ["O", 0.3504, 0.7455, 0.7765], ["Be", 0.6882, 0.3284, 0.5999], ["O", 0.7636, 0.2115, 0.6809], ["O", 0.6989, 0.3906, 0.892], ["Be", 0.7584, 0.824, 0.3958], ["O", 0.2376, 0.7498, 0.4295], ["O", 0.0862, 0.1419, 0.9132], ["O", 0.0561, 0.8768, 0.0815], ["Be", 0.1316, 0.2848, 0.3369], ["O", 0.6045, 0.2078, 0.25], ["O", 0.4428, 0.309, 0.8645], ["O", 0.3804, 0.176, 0.5764], ["Ga", 0.8194, 0.7216, 0.2063], ["O", 0.4615, 0.9195, 0.8818], ["O", 0.5895, 0.2032, 0.9941], ["O", 0.1525, 0.3427, 0.7969], ["O", 0.8674, 0.742, 0.0537], ["Ga", 0.8075, 0.3293, 0.7818], ["O", 0.5754, 0.3737, 0.6748], ["O", 0.0286, 0.7014, 0.5289], ["Be", 0.898, 0.2025, 0.6052], ["O", 0.3947, 0.2284, 0.349], ["Be", 0.6678, 0.5301, 0.1243], ["O", 0.2304, 0.3877, 0.3431], ["O", 0.7998, 0.4267, 0.6455], ["Be", 0.1384, 0.0511, 0.4456], ["Be", 0.4095, 0.6514, 0.8497], ["Be", 0.4754, 0.1645, 0.2576], ["O", 0.2932, 0.4746, 0.9592], ["O", 0.8148, 0.9215, 0.4664], ["O", 0.1332, 0.9246, 0.4113], ["O", 0.7157, 0.9588, 0.6822], ["O", 0.6484, 0.7709, 0.4854], ["Be", 0.1468, 0.8174, 0.5086], ["O", 0.6772, 0.5315, 0.4414], ["O", 0.7679, 0.5703, 0.2031], ["Ga", 0.4331, 0.9122, 0.222], ["O", 0.5248, 0.5741, 0.1629], ["O", 0.3091, 0.6044, 0.2662], ["O", 0.6654, 0.5782, 0.7616], ["Be", 0.0478, 0.2478, 0.8281], ["O", 0.5435, 0.8693, 0.1065], ["O", 0.8038, 0.3462, 0.2839], ["O", 0.4045, 0.0654, 0.1956], ["O", 0.9024, 0.2911, 0.4983], ["Be", 0.0784, 0.6535, 0.8472], ["Be", 0.1049, 0.3396, 0.6672], ["O", 0.9179, 0.8491, 0.6738], ["O", 0.4897, 0.8851, 0.3676], ["O", 0.9182, 0.0676, 0.5708], ["Be", 0.0708, 0.1467, 0.2397], ["Be", 0.34, 0.9947, 0.8919], ["O", 0.011, 0.2182, 0.6922], ["Be", 0.5573, 0.4929, 0.7355], ["Be", 0.1507, 0.1854, 0.0172], ["Be", 0.4448, 0.1806, 0.4592], ["O", 0.1525, 0.6459, 0.7342], ["Be", 0.4594, 0.197, 0.944], ["Be", 0.8529, 0.0452, 0.4473], ["O", 0.9663, 0.061, 0.2099], ["Be", 0.2004, 0.9766, 0.6774], ["Be", 0.3727, 0.3474, 0.2986], ["Ga", 0.1203, 0.578, 0.5954], ["Ga", 0.718, 0.1088, 0.0159], ["O", 0.7456, 0.0441, 0.871]]}, "run_times": ["r²SCAN and HSE06 on the channel's crystal in our DFT code (4 atoms): 11 s on 16 vCPUs (Intel Xeon).", "melt, quench and vibrations of the glass with PET-MAD, 6 runs (156 atoms): 3,368 to 5,011 s each on 4 vCPUs (AMD EPYC).", "r²SCAN relaxation of the glass in our DFT code, 6 runs (156 atoms): 132 to 543 s each on 16 vCPUs (AMD EPYC, Intel Xeon).", "levels of the glass in our DFT code, once with HSE06 and twice with dielectric-dependent PBE0, 6 runs (156 atoms): 239 to 537 s each on 16 vCPUs (AMD EPYC, Intel Xeon).", "melt and quench of the insulator on the channel with PET-MAD, 10 runs (333 atoms): 905 to 2,586 s each on 16 vCPUs (AMD EPYC, Intel Xeon).", "r²SCAN relaxation of the stack in our DFT code, 10 runs (423 atoms): 280 to 641 s each on 16 vCPUs (AMD EPYC, Intel Xeon)."]}